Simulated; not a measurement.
{"formula": "AgAuAl2Te4", "space_group": "I-4", "property": "electronic permittivity and Born charges", "method": {"name": "HSE06 perturbation theory, with the ions held, on the structure from r²SCAN+rVV10", "program": "dft", "known_error": "In our tests of HSE06 on 19 crystals without moments, the electronic permittivity was typically 2% from the measured one, and at worst 35% too low."}, "notes": ["The indices and the reflectance, at normal incidence, hold well below the gap and above the vibrations, and the polarisability is by Clausius and Mossotti's relation. A single permittivity is a mean over directions, and the single index and the reflectance follow from the mean electronic permittivity. The principal indices are listed lowest first, and the birefringence is their spread.", "Tensors have x along a and y in the plane of a and b, and a Born tensor is that of the atom at its site's listed position, with a row for each direction of the field. An element's sites are numbered in the structure's order.", "The structure's stability wasn't tested in HSE06.", "The values leave out spin–orbit coupling.", "The remaining notes are on the crystal's structure and ground state.", "r²SCAN+rVV10 puts Cu's and Ag's filled d levels too high, so such a compound's gap is typically 0.6 to 1.1 eV too narrow, and can close.", "With spin–orbit coupling a gap in r²SCAN+rVV10 is usually too narrow, so it needn't be nearer the real one than the gap without."], "caution": "Some of these results are doubtful; see the notes after them.", "values": {"electronic_permittivity": 8.18, "refractive_index": 2.86, "principal_refractive_indices": [2.832, 2.874, 2.874], "birefringence": 0.042, "reflectance_below_the_gap": 0.232, "electronic_polarisability_Å3_per_formula_unit": 40.3, "electronic_permittivity_tensor": [[8.26, 0, 0], [0, 8.26, 0], [0, 0, 8.02]], "born_charges_e": [{"site": "Ag", "mean": 1.06, "tensor": [[1.11, -0.07, 0], [0.07, 1.11, 0], [0, 0, 0.98]]}, {"site": "Au", "mean": 1.38, "tensor": [[1.46, 0.14, 0], [-0.14, 1.46, 0], [0, 0, 1.24]]}, {"site": "Al1", "mean": 2.48, "tensor": [[2.31, 0.05, 0], [-0.05, 2.31, 0], [0, 0, 2.81]]}, {"site": "Al2", "mean": 2.47, "tensor": [[2.54, 0.19, 0], [-0.19, 2.54, 0], [0, 0, 2.33]]}, {"site": "Te", "mean": -1.85, "tensor": [[-1.72, 0.02, 0.02], [0.17, -1.98, -0.63], [-0.09, -0.53, -1.84]]}]}, "structure": {"cell": {"a": 6.285, "c": 12.105}, "sites": [["Ag", "2a", 0, 0, 0], ["Au", "2c", 0, 0.5, 0.25], ["Al", "2b", 0, 0, 0.5], ["Al", "2d", 0, 0.5, 0.75], ["Te", "8g", 0.2333, 0.2481, 0.6259]], "relaxed_in": "r²SCAN+rVV10", "starting_structure": "a calculated one from the Open Quantum Materials Database"}, "ground_state": {"method": "r²SCAN+rVV10", "program": "dft", "energy_above_hull_meV_per_atom": 26, "magnetic_order": "none"}, "notes_on_the_results": {"notes": ["Those differ slightly, which adds to the error of any difference between the runs, and can by itself fail a check.", "The field's first k-mesh was too coarse, so HSE06's response is from a finer one.", "Where the gap without exact exchange is narrow or closed, as it is here, HSE06's electronic permittivity can be far off."]}, "run_times": {"this_property": ["HSE06 single point (8 atoms, 32 k-points): 18 s on 16 vCPUs (Intel Xeon).", "HSE06 DFPT permittivity and Born charges with their ground state (8 atoms, 32 k-points): 10 min on 16 vCPUs (Intel Xeon).", "r²SCAN DFPT permittivity and Born charges with their ground state (8 atoms, 32 k-points): 2.1 min on 4 vCPUs (Intel Xeon).", "r²SCAN DFPT permittivity and Born charges with their ground state (8 atoms, 5×5×5 k-mesh, 9×9×9 k-mesh for the density and further k-points of its own for the field's response): 2.0 min on 16 vCPUs (AMD EPYC).", "HSE06 DFPT permittivity and Born charges with their ground state (8 atoms, 128 k-points, further k-points of its own for the field's response): 3.1 min on 32 vCPUs (AMD EPYC).", "Together these used 5.2 vCPU-hours."]}}